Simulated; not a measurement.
{"formula": "AgBiCo2F8", "space_group": "Cmmm", "property": "band gap and magnetic moments under pressure", "method": {"name": "r²SCAN+U (U = 2.3 eV on Co), from cells of slightly less and more volume with the shape and atoms relaxed, at 0 K", "program": "dft", "known_error": "In our tests of r²SCAN on nine mostly stiff crystals without moments, the gap's dE/d ln V was on average 1.0 eV from the measured one and its dE/dP 7 meV per GPa, though a soft crystal's error per GPa can be many times that, and those tests say nothing of a magnet's slopes."}, "notes": ["The slopes leave out spin–orbit coupling, which can change them.", "The remaining notes are on the crystal's structure and ground state.", "In our tests on five chlorides and bromides, the gap in r²SCAN with a U was up to 1.5 eV too narrow. We have tested no fluoride, whose gap may be several eV too narrow.", "With spin–orbit coupling a gap in r²SCAN+U is usually too narrow, so it needn't be nearer the real one than the gap without.", "r²SCAN+U can choose the wrong magnetic order, or give one to a crystal that really has none."], "caution": "Some of these results are doubtful; see the notes after them.", "values": {"gap_slope_with_pressure_meV_per_GPa": -19.5, "gap_slope_with_log_volume_eV": 1.67, "least_direct_gap_slope_with_log_volume_eV": 1.69, "log_moment_slope_with_log_volume": 0.02, "hydrostatic_bulk_modulus_GPa": 85.6}, "structure": {"cell": {"a": 7.213, "b": 7.367, "c": 6.58}, "sites": [["Ag", "2a", 0, 0, 0], ["Bi", "2d", 0, 0, 0.5], ["Co", "4l", 0, 0.5, 0.2427], ["F", "4g", 0.3249, 0, 0], ["F", "4h", 0.3184, 0, 0.5], ["F", "8n", 0, 0.2279, 0.2685]], "relaxed_in": "r²SCAN+U (U = 2.3 eV on Co)", "starting_structure": "a calculated one from the Alexandria database"}, "ground_state": {"method": "r²SCAN+U", "program": "dft", "energy_above_hull_meV_per_atom": 89, "band_gap_eV": 2.79, "band_gap_with_spin_orbit_eV": 2.41, "magnetic_order": "antiferromagnetic"}, "notes_on_the_results": {"notes": ["With 2% less and more volume (steps of 0.02 in ln V), and the shape and atoms relaxed, in the same magnetic order, the pressure changes by +1.80 and −1.63 GPa, which is a bulk modulus of 85.6 GPa. Each 1% of volume changes a by 0.42%, b by 0.24% and c by 0.34%.", "The r²SCAN+U gap changes by −33 meV when squeezed and by +34 meV when stretched, so dE/d ln V is 1.67 eV and dE/dP is −19.5 meV per GPa.", "The least direct gap changes by −33 meV when squeezed and by +34 meV when stretched, so its dE/d ln V is 1.69 eV and its dE/dP is −19.8 meV per GPa.", "The integral of the spin density's size, which is 0.50 μB per atom, changes by −0.05% when squeezed and by +0.04% when stretched, so d ln m/d ln V is 0.02.", "Its elastic constants give a hydrostatic bulk modulus of 79.1 GPa instead, so the modulus and any slopes are rough."]}, "run_times": {"this_property": ["r²SCAN+U relaxation in a fixed cell, 6 runs (24 atoms, 120 k-points, spin-polarised): from 24 s (2 steps) to 94 s (5 steps) on 16 vCPUs, summing to 6.0 min.", "r²SCAN+U single point with band energies, 3 runs (24 atoms, 120 k-points, bands at 48 k-points, spin-polarised): 49 s to 1.7 min each on 16 vCPUs (Intel Xeon), summing to 3.4 min.", "Together these used 2.5 vCPU-hours."]}}